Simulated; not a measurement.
{"formula": "Tl2SeF", "space_group": "P4/nmm", "property": "band gap", "method": {"name": "HSE06, without phonons or spin–orbit coupling, but for the values that name the coupling", "program": "dft", "known_error": "In our tests HSE06 closed several narrow gaps, of up to 0.3 eV, and an optical one of 0.75 eV. A zero can also be false where the real crystal has a lower symmetry."}, "notes": ["The calculation keeps the crystal's symmetry, so it could miss a gap that needs orbitals or charges to order, or atoms to pair."], "caution": "The crystal's structure or ground state is in some doubt; see the notes after the results.", "structure": {"origin_choice": 2, "cell": {"a": 4.092, "c": 12.527}, "sites": [["Tl", "2c", 0.25, 0.25, 0.1142], ["Tl", "2c", 0.25, 0.25, 0.3887], ["Se", "2c", 0.25, 0.25, 0.6327], ["F", "2a", 0.75, 0.25, 0]], "relaxed_in": "r²SCAN+rVV10", "starting_structure": "a calculated one from the Alexandria database"}, "values": {"band_gap_eV": 0.0, "band_gap_with_spin_orbit_eV": 0.0}, "ground_state": {"method": "r²SCAN+rVV10", "program": "dft", "energy_above_hull_meV_per_atom": 63, "band_gap_eV": 0.0, "band_gap_with_spin_orbit_eV": 0.0, "magnetic_order": "none"}, "notes_on_the_results": {"notes": ["When HSE06 is made self-consistent with spin–orbit coupling, there is still no gap.", "The remaining notes are on the crystal's structure and ground state.", "The crystal's relaxation moved far from the starting structure.", "The crystal's relaxation began in space group P2_1/m with 8 atoms in the primitive cell, and ended within 0.03 Å of the higher symmetry of space group P4/nmm.", "The crystal's strongest bonds, judged by their lengths, formed layers before its relaxation, and now form a three-dimensional network."]}, "run_times": {"this_property": ["HSE06 single point with band energies (8 atoms, 98 k-points, bands at 11 k-points): 38 s on 16 vCPUs (Intel Xeon).", "r²SCAN+SOC single point with band energies (8 atoms, 140 k-points, with a search for the band edges over many further k-points): 23 s on 16 vCPUs (Intel Xeon).", "HSE06+SOC single point with band energies (8 atoms, 98 k-points, bands at 4 k-points): 3.2 min on 32 vCPUs (Intel Xeon).", "r²SCAN single point (8 atoms, 50 k-points): 13 s on 4 vCPUs (Intel Xeon).", "r²SCAN single point (8 atoms, 432 k-points): 22 s on 16 vCPUs (Intel Xeon).", "r²SCAN single point with band energies (8 atoms, 196 k-points, bands at 299 k-points): 21 s on 16 vCPUs (Intel Xeon).", "Together these used 2.2 vCPU-hours."]}}